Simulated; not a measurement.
{"series": "Dopants on 6.25% of the Ge sites of Si₃Ge (7.5×10²⁰ cm⁻³)", "what_changes": "the dopant", "about": "These values are gathered from the members' own records, and the series may have further members that aren't given here. A pair of members is compared in the methods that have both. The methods disagree on it if two put it in opposite orders, each by more than any stated margin, and it's otherwise too close to tell if one is within that margin. Signs are counted likewise. A percentage is null where the mean size is within the margin. Agreement between methods doesn't show that they're right.", "quantities": [{"quantity": "free electrons for each dopant, with holes negative", "methods_and_checks": ["Plane-wave PAW calculations in VASP 6.6.1 (our patched build) of ordered supercells with the undoped lattice, on r²SCAN's structures (with rVV10 in a layered host), with no spin–orbit coupling. Our own script unfolds their bands onto the host's."], "agreement": {"margin": 0.15, "all methods": {"on_each_pair's_order": {"agree": 145, "disagree": 0, "too_close_to_tell": 45}}, "LAK against r²SCAN": {"on_each_pair's_order": {"agree": 145, "disagree": 0, "too_close_to_tell": 45}, "mean_difference": 0.0, "mean_absolute_difference_as_percent_of_the_mean_size": 0.0}, "HSE06 against r²SCAN": {"on_each_pair's_order": {"agree": 133, "disagree": 0, "too_close_to_tell": 38}, "mean_difference": 0.0, "mean_absolute_difference_as_percent_of_the_mean_size": 0.0}, "TASK against r²SCAN": {"on_each_pair's_order": {"agree": 133, "disagree": 0, "too_close_to_tell": 38}, "mean_difference": 0.0, "mean_absolute_difference_as_percent_of_the_mean_size": 0.0}}}, {"quantity": "the change in the gap between the host's band edges, at the undoped lattice, in eV", "methods_and_checks": ["Plane-wave PAW calculations in VASP 6.6.1 (our patched build) of ordered supercells with the undoped lattice, on r²SCAN's structures (with rVV10 in a layered host), with no spin–orbit coupling. Our own script unfolds their bands onto the host's. None of these functionals has the carriers' dynamical screening, which narrows a real doped crystal's gap, and only the hybrid has part of their exchange. The gap's narrowing by carriers missed our check: for Si in β-Ga₂O₃ and Zn in GaAs, HSE06 gave only about 12% of that inferred from measurements, and the meta-GGAs about 5%. For 11 isovalent dopants in tetrahedral hosts and In₂O₃, HSE06's change of gap, with the lattice free, always had the measured sign, and a median error of 0.02 eV, or 18% (15 to 34% in the meta-GGAs). It missed our check on the differences between one host's dopants. The array's shape matters. For 147 dopants in two shapes of cell, scaled to one concentration, r²SCAN's change of gap differed by a median of 0.012 eV (28% of it), and for one in ten by over 0.04 eV, or more than its own size. The edges are the host's own, at Γ and at M, and each is the mean of any states that the dopant splits, at one k-point of the cell. Its own states, a split-off one or another valley may lie further into the gap."], "agreement": {"margin": 0.01, "all methods": {"on_each_pair's_order": {"agree": 121, "disagree": 4, "too_close_to_tell": 11}}, "LAK against HSE06": {"on_each_pair's_order": {"agree": 125, "disagree": 2, "too_close_to_tell": 9}, "mean_difference": 0.0239, "mean_absolute_difference_as_percent_of_the_mean_size": 22.2}, "r²SCAN against HSE06": {"on_each_pair's_order": {"agree": 108, "disagree": 2, "too_close_to_tell": 10}, "mean_difference": 0.0416, "mean_absolute_difference_as_percent_of_the_mean_size": 35.6}, "TASK against HSE06": {"on_each_pair's_order": {"agree": 105, "disagree": 4, "too_close_to_tell": 11}, "mean_difference": 0.0221, "mean_absolute_difference_as_percent_of_the_mean_size": 21.0}}}, {"quantity": "the change in the gap once the lattice is free, in eV", "methods_and_checks": ["Plane-wave PAW calculations in VASP 6.6.1 (our patched build) of ordered supercells with the undoped lattice, on r²SCAN's structures (with rVV10 in a layered host), with no spin–orbit coupling. Our own script unfolds their bands onto the host's. None of these functionals has the carriers' dynamical screening, which narrows a real doped crystal's gap, and only the hybrid has part of their exchange. The gap's narrowing by carriers missed our check: for Si in β-Ga₂O₃ and Zn in GaAs, HSE06 gave only about 12% of that inferred from measurements, and the meta-GGAs about 5%. For 11 isovalent dopants in tetrahedral hosts and In₂O₃, HSE06's change of gap, with the lattice free, always had the measured sign, and a median error of 0.02 eV, or 18% (15 to 34% in the meta-GGAs). It missed our check on the differences between one host's dopants. The array's shape matters. For 147 dopants in two shapes of cell, scaled to one concentration, r²SCAN's change of gap differed by a median of 0.012 eV (28% of it), and for one in ten by over 0.04 eV, or more than its own size. The edges are the host's own, at Γ and at M, and each is the mean of any states that the dopant splits, at one k-point of the cell. Its own states, a split-off one or another valley may lie further into the gap. To that is added the undoped host's change of gap, in r²SCAN, under the strain that would free the doped cell."], "agreement": {"margin": 0.01, "all methods": {"on_each_pair's_order": {"agree": 118, "disagree": 3, "too_close_to_tell": 15}}, "LAK against HSE06": {"on_each_pair's_order": {"agree": 123, "disagree": 2, "too_close_to_tell": 11}, "mean_difference": 0.0239, "mean_absolute_difference_as_percent_of_the_mean_size": 23.5}, "r²SCAN against HSE06": {"on_each_pair's_order": {"agree": 108, "disagree": 2, "too_close_to_tell": 10}, "mean_difference": 0.0416, "mean_absolute_difference_as_percent_of_the_mean_size": 35.4}, "TASK against HSE06": {"on_each_pair's_order": {"agree": 105, "disagree": 1, "too_close_to_tell": 14}, "mean_difference": 0.022, "mean_absolute_difference_as_percent_of_the_mean_size": 20.9}}}, {"quantity": "the Fermi level's depth into the valence band, in eV", "methods_and_checks": ["Plane-wave PAW calculations in VASP 6.6.1 (our patched build) of ordered supercells with the undoped lattice, on r²SCAN's structures (with rVV10 in a layered host), with no spin–orbit coupling. Our own script unfolds their bands onto the host's. The rise of the absorption edge, or of the Fermi level over the valence edge, missed our check: for 10 donors in oxides and GaN, HSE06's was always above the measured one, by a median of 0.24 eV, or 82%, and the meta-GGAs' by 0.23 to 0.29 eV. It had the right order in 39 of the 41 pairs of one lab's samples that differ by over 0.05 eV. Between two shapes of cell, for 120 donors and acceptors in r²SCAN, the dopant's effect on the Fermi level differed by a median of 0.006 eV (2% of its depth), and for one in ten by over 0.04 eV (9%). Its effect on the mass differed by under 4% of the mass for nine in ten."]}, {"quantity": "the holes' optical mass, in free electron masses", "methods_and_checks": ["Plane-wave PAW calculations in VASP 6.6.1 (our patched build) of ordered supercells with the undoped lattice, on r²SCAN's structures (with rVV10 in a layered host), with no spin–orbit coupling. Our own script unfolds their bands onto the host's. The masses missed our check against measured plasma energies: for 10 pairs of host and dopant, HSE06's median error was 32%, and the meta-GGAs' 19 to 34%. In HSE06, Mo in In₂O₃ got no mass, and counts as a miss. P in Ge was within 1%, Sn in In₂O₃ about 10% too light, C in GaAs 45% too heavy, and Nb in SrTiO₃ 65% too light. Two labs' masses for Al in ZnO themselves differ by a factor of 1.8. Between two shapes of cell, for 120 donors and acceptors in r²SCAN, the dopant's effect on the Fermi level differed by a median of 0.006 eV (2% of its depth), and for one in ten by over 0.04 eV (9%). Its effect on the mass differed by under 4% of the mass for nine in ten."], "agreement": {"margin": 0.03, "all methods": {"on_each_pair's_order": {"agree": 6, "disagree": 0, "too_close_to_tell": 15}}, "r²SCAN against HSE06": {"on_each_pair's_order": {"agree": 6, "disagree": 0, "too_close_to_tell": 15}, "mean_difference": 0.00243, "mean_absolute_difference_as_percent_of_the_mean_size": 0.7}, "TASK against HSE06": {"on_each_pair's_order": {"agree": 6, "disagree": 0, "too_close_to_tell": 15}, "mean_difference": -0.0259, "mean_absolute_difference_as_percent_of_the_mean_size": 7.3}, "LAK against HSE06": {"on_each_pair's_order": {"agree": 6, "disagree": 0, "too_close_to_tell": 15}, "mean_difference": 0.0209, "mean_absolute_difference_as_percent_of_the_mean_size": 5.9}}}, {"quantity": "the holes' optical mass over that of the undoped host's rigid bands with as many, less one, in %", "methods_and_checks": ["Plane-wave PAW calculations in VASP 6.6.1 (our patched build) of ordered supercells with the undoped lattice, on r²SCAN's structures (with rVV10 in a layered host), with no spin–orbit coupling. Our own script unfolds their bands onto the host's. Between two shapes of cell, for 120 donors and acceptors in r²SCAN, the dopant's effect on the Fermi level differed by a median of 0.006 eV (2% of its depth), and for one in ten by over 0.04 eV (9%). Its effect on the mass differed by under 4% of the mass for nine in ten."], "agreement": {"margin": 8.0, "all methods": {"on_each_pair's_order": {"agree": 0, "disagree": 0, "too_close_to_tell": 21}}, "r²SCAN against HSE06": {"on_each_pair's_order": {"agree": 0, "disagree": 0, "too_close_to_tell": 21}, "mean_difference": 1.71, "mean_absolute_difference_as_percent_of_the_mean_size": null}, "TASK against HSE06": {"on_each_pair's_order": {"agree": 0, "disagree": 0, "too_close_to_tell": 21}, "mean_difference": 2.0, "mean_absolute_difference_as_percent_of_the_mean_size": null}, "LAK against HSE06": {"on_each_pair's_order": {"agree": 0, "disagree": 0, "too_close_to_tell": 21}, "mean_difference": 2.57, "mean_absolute_difference_as_percent_of_the_mean_size": null}}}, {"quantity": "the lattice's mean linear strain over the dopants' density, in Å³", "methods_and_checks": [{"for": ["Be", "B", "C", "N", "O", "Mg", "Al", "Ti", "V", "Mn", "Zn", "Ga", "Cd", "In", "Sn", "Tl", "Pb"], "about": "r²SCAN in VASP 6.6.1 (our patched build): the stress of an ordered supercell, relaxed at the undoped lattice, over the host's stiffness. Against measured lattices, for 17 dopants in Si, Ge, diamond, GaAs, GaSb and two oxides, the median error in the strain over the dopants' density was 0.25 Å³, or 9%, with every sign right, which passed our check. In those oxides, Nb's in SrTiO₃ was 1% too large, and Sn's in In₂O₃ 37% too small. It has no layered host."}, {"for": ["P", "S", "As", "Se", "Sb", "Te", "Bi"], "about": "r²SCAN in VASP 6.6.1 (our patched build): the stress of an ordered supercell, relaxed at the undoped lattice, over the host's stiffness. Against measured lattices, for 17 dopants in Si, Ge, diamond, GaAs, GaSb and two oxides, the median error in the strain over the dopants' density was 0.25 Å³, or 9%, with every sign right, which passed our check. In those oxides, Nb's in SrTiO₃ was 1% too large, and Sn's in In₂O₃ 37% too small. It has no layered host. "}]}, {"quantity": "the scattering potential for holes, in eV Å³", "methods_and_checks": ["Plane-wave PAW calculations in VASP 6.6.1 (our patched build) of ordered supercells with the undoped lattice, on r²SCAN's structures (with rVV10 in a layered host), with no spin–orbit coupling. Our own script unfolds their bands onto the host's. The array folds host states near the valence edge onto each other, and the dopant's self-consistent potential mixes them. The scattering potential is the root-mean-square matrix element between those that first become nearly level, about 0.32 eV from the edge and 0.57 Å⁻¹ apart, times the cell's volume. Where a second band is nearly level at the same wavevector, the mean includes the element with it too, which may be zero by symmetry. In the Born approximation the rate of scattering between them goes as its square. It isn't a mobility, and says nothing of scattering between other states. It's left out where the dopant mixes them strongly with further levels. It hasn't been checked against measurements."], "agreement": {"margin": 10.0, "all methods": {"on_each_pair's_order": {"agree": 9, "disagree": 0, "too_close_to_tell": 1}}, "r²SCAN against HSE06": {"on_each_pair's_order": {"agree": 9, "disagree": 0, "too_close_to_tell": 1}, "mean_difference": -8.2, "mean_absolute_difference_as_percent_of_the_mean_size": 8.8}, "TASK against HSE06": {"on_each_pair's_order": {"agree": 9, "disagree": 0, "too_close_to_tell": 1}, "mean_difference": 0.8, "mean_absolute_difference_as_percent_of_the_mean_size": 0.9}, "LAK against HSE06": {"on_each_pair's_order": {"agree": 9, "disagree": 0, "too_close_to_tell": 1}, "mean_difference": -1.6, "mean_absolute_difference_as_percent_of_the_mean_size": 3.4}}}, {"quantity": "the gap between the cell's own filled and empty bands, at the undoped lattice, in eV", "methods_and_checks": ["Plane-wave PAW calculations in VASP 6.6.1 (our patched build) of ordered supercells with the undoped lattice, on r²SCAN's structures (with rVV10 in a layered host), with no spin–orbit coupling. Our own script unfolds their bands onto the host's. It's over the k-points that were run, and counts the dopant's own bands. It's negative where they overlap, and isn't given where the carriers are clearly free or a band is partly filled."], "agreement": {"margin": 0.01, "all methods": {"on_each_pair's_order": {"agree": 35, "disagree": 5, "too_close_to_tell": 5}}, "r²SCAN against HSE06": {"on_each_pair's_order": {"agree": 41, "disagree": 2, "too_close_to_tell": 2}, "mean_difference": -0.308, "mean_absolute_difference_as_percent_of_the_mean_size": 54.1}, "TASK against HSE06": {"on_each_pair's_order": {"agree": 36, "disagree": 4, "too_close_to_tell": 5}, "mean_difference": -0.212, "mean_absolute_difference_as_percent_of_the_mean_size": 37.2}, "LAK against HSE06": {"on_each_pair's_order": {"agree": 40, "disagree": 2, "too_close_to_tell": 3}, "mean_difference": -0.0584, "mean_absolute_difference_as_percent_of_the_mean_size": 12.6}}}, {"quantity": "the scattering potential for electrons, in eV Å³", "methods_and_checks": ["Plane-wave PAW calculations in VASP 6.6.1 (our patched build) of ordered supercells with the undoped lattice, on r²SCAN's structures (with rVV10 in a layered host), with no spin–orbit coupling. Our own script unfolds their bands onto the host's. The array folds host states near the conduction edge onto each other, and the dopant's self-consistent potential mixes them. The scattering potential is the root-mean-square matrix element between those that first become nearly level, about 0.21 eV from the edge and 0.57 Å⁻¹ apart, times the cell's volume. Where a second band is nearly level at the same wavevector, the mean includes the element with it too, which may be zero by symmetry. In the Born approximation the rate of scattering between them goes as its square. It isn't a mobility, and says nothing of scattering between other states. It's left out where the dopant mixes them strongly with further levels. It hasn't been checked against measurements."], "agreement": {"margin": 10.0, "all methods": {"on_each_pair's_order": {"agree": 26, "disagree": 0, "too_close_to_tell": 18}}, "r²SCAN against HSE06": {"on_each_pair's_order": {"agree": 17, "disagree": 0, "too_close_to_tell": 11}, "mean_difference": -5.75, "mean_absolute_difference_as_percent_of_the_mean_size": 24.2}, "TASK against HSE06": {"on_each_pair's_order": {"agree": 21, "disagree": 0, "too_close_to_tell": 15}, "mean_difference": 2.89, "mean_absolute_difference_as_percent_of_the_mean_size": 32.2}, "LAK against HSE06": {"on_each_pair's_order": {"agree": 18, "disagree": 0, "too_close_to_tell": 10}, "mean_difference": -2.5, "mean_absolute_difference_as_percent_of_the_mean_size": 20.2}}}, {"quantity": "the Fermi level's depth into the conduction band, in eV", "methods_and_checks": ["Plane-wave PAW calculations in VASP 6.6.1 (our patched build) of ordered supercells with the undoped lattice, on r²SCAN's structures (with rVV10 in a layered host), with no spin–orbit coupling. Our own script unfolds their bands onto the host's. The rise of the absorption edge, or of the Fermi level over the valence edge, missed our check: for 10 donors in oxides and GaN, HSE06's was always above the measured one, by a median of 0.24 eV, or 82%, and the meta-GGAs' by 0.23 to 0.29 eV. It had the right order in 39 of the 41 pairs of one lab's samples that differ by over 0.05 eV. Between two shapes of cell, for 120 donors and acceptors in r²SCAN, the dopant's effect on the Fermi level differed by a median of 0.006 eV (2% of its depth), and for one in ten by over 0.04 eV (9%). Its effect on the mass differed by under 4% of the mass for nine in ten."], "agreement": {"margin": 0.03, "all methods": {"on_each_pair's_order": {"agree": 5, "disagree": 0, "too_close_to_tell": 1}}, "r²SCAN against HSE06": {"on_each_pair's_order": {"agree": 5, "disagree": 0, "too_close_to_tell": 1}, "mean_difference": -0.0185, "mean_absolute_difference_as_percent_of_the_mean_size": 3.9}, "TASK against HSE06": {"on_each_pair's_order": {"agree": 5, "disagree": 0, "too_close_to_tell": 1}, "mean_difference": 0.0537, "mean_absolute_difference_as_percent_of_the_mean_size": 11.4}, "LAK against HSE06": {"on_each_pair's_order": {"agree": 5, "disagree": 0, "too_close_to_tell": 1}, "mean_difference": -0.0488, "mean_absolute_difference_as_percent_of_the_mean_size": 10.3}}}, {"quantity": "the electrons' optical mass, in free electron masses", "methods_and_checks": ["Plane-wave PAW calculations in VASP 6.6.1 (our patched build) of ordered supercells with the undoped lattice, on r²SCAN's structures (with rVV10 in a layered host), with no spin–orbit coupling. Our own script unfolds their bands onto the host's. The masses missed our check against measured plasma energies: for 10 pairs of host and dopant, HSE06's median error was 32%, and the meta-GGAs' 19 to 34%. In HSE06, Mo in In₂O₃ got no mass, and counts as a miss. P in Ge was within 1%, Sn in In₂O₃ about 10% too light, C in GaAs 45% too heavy, and Nb in SrTiO₃ 65% too light. Two labs' masses for Al in ZnO themselves differ by a factor of 1.8. Between two shapes of cell, for 120 donors and acceptors in r²SCAN, the dopant's effect on the Fermi level differed by a median of 0.006 eV (2% of its depth), and for one in ten by over 0.04 eV (9%). Its effect on the mass differed by under 4% of the mass for nine in ten."], "agreement": {"margin": 0.03, "all methods": {"on_each_pair's_order": {"agree": 0, "disagree": 0, "too_close_to_tell": 6}}, "r²SCAN against HSE06": {"on_each_pair's_order": {"agree": 0, "disagree": 0, "too_close_to_tell": 6}, "mean_difference": 0.016, "mean_absolute_difference_as_percent_of_the_mean_size": 3.7}, "TASK against HSE06": {"on_each_pair's_order": {"agree": 0, "disagree": 0, "too_close_to_tell": 6}, "mean_difference": 0.00475, "mean_absolute_difference_as_percent_of_the_mean_size": 1.1}, "LAK against HSE06": {"on_each_pair's_order": {"agree": 0, "disagree": 0, "too_close_to_tell": 6}, "mean_difference": 0.0288, "mean_absolute_difference_as_percent_of_the_mean_size": 6.7}}}, {"quantity": "the electrons' optical mass over that of the undoped host's rigid bands with as many, less one, in %", "methods_and_checks": ["Plane-wave PAW calculations in VASP 6.6.1 (our patched build) of ordered supercells with the undoped lattice, on r²SCAN's structures (with rVV10 in a layered host), with no spin–orbit coupling. Our own script unfolds their bands onto the host's. Between two shapes of cell, for 120 donors and acceptors in r²SCAN, the dopant's effect on the Fermi level differed by a median of 0.006 eV (2% of its depth), and for one in ten by over 0.04 eV (9%). Its effect on the mass differed by under 4% of the mass for nine in ten."], "agreement": {"margin": 8.0, "all methods": {"on_each_pair's_order": {"agree": 0, "disagree": 0, "too_close_to_tell": 6}}, "r²SCAN against HSE06": {"on_each_pair's_order": {"agree": 0, "disagree": 0, "too_close_to_tell": 6}, "mean_difference": 1.25, "mean_absolute_difference_as_percent_of_the_mean_size": null}, "TASK against HSE06": {"on_each_pair's_order": {"agree": 0, "disagree": 0, "too_close_to_tell": 6}, "mean_difference": 1.25, "mean_absolute_difference_as_percent_of_the_mean_size": null}, "LAK against HSE06": {"on_each_pair's_order": {"agree": 0, "disagree": 0, "too_close_to_tell": 6}, "mean_difference": 1.5, "mean_absolute_difference_as_percent_of_the_mean_size": null}}}]}